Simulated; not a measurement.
{"formula": "CaBi2", "space_group": "Cmcm", "property": "relaxed structure and ground state", "method": {"name": "OFR2", "program": "VASP 6.6.1", "in_general": "The crystal is relaxed with density functional theory in VASP, a plane-wave PAW code, using OFR2, a meta-GGA functional that takes the density's Laplacian in place of the orbitals' kinetic energy, with spin. DFT starts from a learned potential's guess (PET-MAD or PET-OMat) where that lies near the starting structure, and from the starting structure too where the guess goes far. A few collinear magnetic orders are tried wherever a moment survives, and the relaxation keeps the starting symmetry unless such an order lowers it. All this is at 0 K, for perfectly ordered crystals, without zero-point energy, spin–orbit coupling, a Hubbard U or long-range dispersion forces. VASP gives the energies, forces and stresses, and our own optimiser moves the atoms and the cell, with the stress corrected for the finite cutoff. In our tests 14 of 17 magnets with up to four atoms gave a result, for 4 to 38 core-hours each, and most larger ones hadn't after three hours on 16 CPUs.", "caveats": ["In our tests this functional took one or more elements, which it isn't run on, to energies that seem too low by over 0.1 eV per atom. A compound could do the same."]}, "values": {"volume_Å3_per_atom": 30.13, "density_g_per_cm3": 8.41, "formation_energy_eV_per_atom": -0.582, "band_gap_eV": 0.0, "magnetic_order": "none"}, "structure": {"cell": {"a": 4.74, "b": 17.11, "c": 4.458}, "sites": [["Ca", "4c", 0, 0.1006, 0.25], ["Bi", "4c", 0, 0.4355, 0.25], ["Bi", "4c", 0, 0.742, 0.25]], "relaxed_in": "OFR2", "starting_structure": "a measured one from the Crystallography Open Database", "before_relaxation": {"space_group": "Cmcm", "cell": {"a": 4.697, "b": 17.069, "c": 4.613}, "sites": [["Ca", "4c", 0, 0.0974, 0.25], ["Bi", "4c", 0, 0.4342, 0.25], ["Bi", "4c", 0, 0.7449, 0.25]]}}, "measured": ["Measured at an unlisted temperature: a = 4.697 Å, b = 17.069 Å and c = 4.613 Å (Winiarski et al., Physical Chemistry Chemical Physics, 2016; COD 7226121). The relaxed volume is 2.2% smaller. In the measured cell, the relaxed fractional coordinates put every atom within 0.06 Å of its measured place."], "notes_on_the_results": {"notes": ["Relaxed CaBi₂: space group Cmcm, 6 atoms in the primitive cell, 30.13 Å³ per atom, 8.41 g/cm³", "Neighbours: Ca has 10 Bi at 3.31 to 3.69 Å. Bi1 has 2 Bi at 3.14 Å and 6 Ca (4 at 3.31 and 2 at 3.69 Å). Bi2 has 4 Bi at 3.27 Å and 4 Ca (2 at 3.39 and 2 at 3.50 Å).", "Formation energy: −0.582 eV per atom, from fcc Ca (space group Fm-3m) and rhombohedral Bi (space group R-3m).", "Magnetism: no moments survive from a start with parallel spins.", "Band gap (OFR2): none, so it is a metal. The density of states at the Fermi level, averaged over about 0.1 eV, is 0.35 per eV per atom."]}, "run_times": {"this_calculation": ["VASP, OFR2 single point (6 atoms, 32 k-points, spin-polarised, light settings): 3.5 min on 4 vCPUs (Intel Xeon).", "VASP, OFR2 single point (6 atoms, 280 k-points): 2.1 min on 16 vCPUs (Intel Xeon).", "The learned potential PET-OMat, finite-difference Hessian to precondition DFT's relaxation, 2 runs (6 atoms): 10 to 12 s each on 4 vCPUs.", "VASP, OFR2 relaxation, 2 runs (6 atoms, 5 steps): 11 min (280 k-points) and 18 min (120 k-points) on 16 vCPUs.", "VASP, OFR2 single point with band energies (6 atoms, 280 k-points, bands at 134 k-points): 7.2 min on 16 vCPUs (AMD EPYC).", "Together these used 10 vCPU-hours."]}}